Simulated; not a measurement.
{"series": "A molecule breaks one of a surface atom's bonds (the etchant: HF; the proton's relay: none; the surface: β-Si₃N₄(0001) with 6.0 NH₂ and 6.0 NH per nm²; the site: 1; the bond: to *N (a back bond); the atom's bonds to the solid: 3)", "what_changes": "the atom's end groups", "about": "These values are gathered from the members' own records, and the series may have further members that aren't given here. A pair of members is compared in the methods that have both. The methods disagree on it if two put it in opposite orders, each by more than any stated margin, and it's otherwise too close to tell if one is within that margin. Signs are counted likewise. A percentage is null where the mean size is within the margin. Agreement between methods doesn't show that they're right.", "quantities": [{"quantity": "the adsorption energy, in eV", "methods_and_checks": [{"for": ["(OH)"], "about": "Plane-wave PAW DFT on slabs in VASP 6.6.1, with no zero-point terms. A learned potential proposed the structures, r²SCAN+rVV10 converged them, and any other method is a single point on those. Where 17 saddles from the same search were set against experiments, mostly for small molecules on silicon and metals, r²SCAN+rVV10's energy from the gas was off by 0.38 eV on average (70% of their mean size), and too low in 16. Against seven measured activation energies of eliminations from silanes, halodisilanes and germanes in the gas, r²SCAN+rVV10 with zero-point terms was off by 0.18 eV on average (8%), and missed our mark on the changes between like reactions (0.28 eV off, or about 100% of their mean size). On those molecules ωB97M-V (7%) and CCSD(T) (5%) met our marks. The highest step of one atom's removal didn't predict the measured activation energies of eight whole etches of Si and SiO₂, and missed our mark. Three of those, all by halogens or their atoms, had a stage for which no path to a stable product was found, and the other five were off by 0.8 eV on average (about 80%). These checks, and any counts of repeated searches, are from calculations in our DFT code, another code. The quickest 26 of 28 steps that were searched afresh in both codes had the same sort of outcome, though in one a search found only a part of the path. Their r²SCAN+rVV10 barriers and other energies differed by a mean 0.018 eV (under 2%), and by at most 0.05 eV but for two reaction energies (0.13 and 0.28 eV), whose searches probably found different products. The other 2 weren't compared. RPBE has no dispersion term, so can put a state that dispersion binds, as it does a large adsorbed molecule, far too high. The methods' agreement is therefore also counted without it."}, {"for": ["Cl"], "about": "Plane-wave PAW DFT on slabs in VASP 6.6.1, with no zero-point terms. A learned potential proposed the structures, r²SCAN+rVV10 converged them, and any other method is a single point on those. Where 17 saddles from the same search were set against experiments, mostly for small molecules on silicon and metals, r²SCAN+rVV10's energy from the gas was off by 0.38 eV on average (70% of their mean size), and too low in 16. Against seven measured activation energies of eliminations from silanes, halodisilanes and germanes in the gas, r²SCAN+rVV10 with zero-point terms was off by 0.18 eV on average (8%), and missed our mark on the changes between like reactions (0.28 eV off, or about 100% of their mean size). On those molecules ωB97M-V (7%) and CCSD(T) (5%) met our marks. The highest step of one atom's removal didn't predict the measured activation energies of eight whole etches of Si and SiO₂, and missed our mark. Three of those, all by halogens or their atoms, had a stage for which no path to a stable product was found, and the other five were off by 0.8 eV on average (about 80%). These checks, and any counts of repeated searches, are from calculations in our DFT code, another code. The quickest 26 of 28 steps that were searched afresh in both codes had the same sort of outcome, though in one a search found only a part of the path. Their r²SCAN+rVV10 barriers and other energies differed by a mean 0.018 eV (under 2%), and by at most 0.05 eV but for two reaction energies (0.13 and 0.28 eV), whose searches probably found different products. The other 2 weren't compared. RPBE has no dispersion term, so can put a state that dispersion binds, as it does a large adsorbed molecule, far too high. The methods' agreement is therefore also counted without it. A value “on a cluster” is a hybrid's on the slab, corrected to the named method on a cluster that is cut from it, and so isn't independent of that hybrid's."}], "members": [{"member": "(OH)", "note": "Its own record lists a doubt.", "r²SCAN+rVV10": -0.73, "HSE06-D3(BJ)": -0.68, "rev-vdW-DF2": -0.69, "RPBE": -0.44}, {"member": "Cl", "note": "Its own record lists a doubt. Its path starts with one bond already parted, for which no saddle was located.", "r²SCAN+rVV10": -0.82, "CCSD(T) on a cluster": -0.75, "HSE06-D3(BJ)": -0.76, "rev-vdW-DF2": -0.77, "RPBE": -0.48, "ωB97M-V on a cluster": -0.77}], "agreement": {"margin": 0.03, "all methods but RPBE and CCSD(T) on a cluster and ωB97M-V on a cluster": {"on_each_member's_sign": {"agree": 2, "disagree": 0}, "on_each_pair's_order": {"agree": 1, "disagree": 0}}, "all methods": {"on_each_member's_sign": {"agree": 2, "disagree": 0}, "on_each_pair's_order": {"agree": 1, "disagree": 0}}, "HSE06-D3(BJ) against r²SCAN+rVV10": {"on_each_member's_sign": {"agree": 2, "disagree": 0}, "on_each_pair's_order": {"agree": 1, "disagree": 0}, "mean_difference": 0.055, "mean_absolute_difference_as_percent_of_the_mean_size": 7.1, "mean_absolute_difference_in_changes_between_members_as_percent_of_their_mean_size": 11.1}, "rev-vdW-DF2 against r²SCAN+rVV10": {"on_each_member's_sign": {"agree": 2, "disagree": 0}, "on_each_pair's_order": {"agree": 1, "disagree": 0}, "mean_difference": 0.045, "mean_absolute_difference_as_percent_of_the_mean_size": 5.8, "mean_absolute_difference_in_changes_between_members_as_percent_of_their_mean_size": 11.1}, "RPBE against r²SCAN+rVV10": {"on_each_member's_sign": {"agree": 2, "disagree": 0}, "on_each_pair's_order": {"agree": 1, "disagree": 0}, "mean_difference": 0.315, "mean_absolute_difference_as_percent_of_the_mean_size": 40.6, "mean_absolute_difference_in_changes_between_members_as_percent_of_their_mean_size": 55.6}}}, {"quantity": "the reaction energy, in eV", "methods_and_checks": [{"for": ["(OH)"], "about": "Plane-wave PAW DFT on slabs in VASP 6.6.1, with no zero-point terms. A learned potential proposed the structures, r²SCAN+rVV10 converged them, and any other method is a single point on those. Where 17 saddles from the same search were set against experiments, mostly for small molecules on silicon and metals, r²SCAN+rVV10's energy from the gas was off by 0.38 eV on average (70% of their mean size), and too low in 16. Against seven measured activation energies of eliminations from silanes, halodisilanes and germanes in the gas, r²SCAN+rVV10 with zero-point terms was off by 0.18 eV on average (8%), and missed our mark on the changes between like reactions (0.28 eV off, or about 100% of their mean size). On those molecules ωB97M-V (7%) and CCSD(T) (5%) met our marks. The highest step of one atom's removal didn't predict the measured activation energies of eight whole etches of Si and SiO₂, and missed our mark. Three of those, all by halogens or their atoms, had a stage for which no path to a stable product was found, and the other five were off by 0.8 eV on average (about 80%). These checks, and any counts of repeated searches, are from calculations in our DFT code, another code. The quickest 26 of 28 steps that were searched afresh in both codes had the same sort of outcome, though in one a search found only a part of the path. Their r²SCAN+rVV10 barriers and other energies differed by a mean 0.018 eV (under 2%), and by at most 0.05 eV but for two reaction energies (0.13 and 0.28 eV), whose searches probably found different products. The other 2 weren't compared. RPBE has no dispersion term, so can put a state that dispersion binds, as it does a large adsorbed molecule, far too high. The methods' agreement is therefore also counted without it."}, {"for": ["Cl"], "about": "Plane-wave PAW DFT on slabs in VASP 6.6.1, with no zero-point terms. A learned potential proposed the structures, r²SCAN+rVV10 converged them, and any other method is a single point on those. Where 17 saddles from the same search were set against experiments, mostly for small molecules on silicon and metals, r²SCAN+rVV10's energy from the gas was off by 0.38 eV on average (70% of their mean size), and too low in 16. Against seven measured activation energies of eliminations from silanes, halodisilanes and germanes in the gas, r²SCAN+rVV10 with zero-point terms was off by 0.18 eV on average (8%), and missed our mark on the changes between like reactions (0.28 eV off, or about 100% of their mean size). On those molecules ωB97M-V (7%) and CCSD(T) (5%) met our marks. The highest step of one atom's removal didn't predict the measured activation energies of eight whole etches of Si and SiO₂, and missed our mark. Three of those, all by halogens or their atoms, had a stage for which no path to a stable product was found, and the other five were off by 0.8 eV on average (about 80%). These checks, and any counts of repeated searches, are from calculations in our DFT code, another code. The quickest 26 of 28 steps that were searched afresh in both codes had the same sort of outcome, though in one a search found only a part of the path. Their r²SCAN+rVV10 barriers and other energies differed by a mean 0.018 eV (under 2%), and by at most 0.05 eV but for two reaction energies (0.13 and 0.28 eV), whose searches probably found different products. The other 2 weren't compared. RPBE has no dispersion term, so can put a state that dispersion binds, as it does a large adsorbed molecule, far too high. The methods' agreement is therefore also counted without it. A value “on a cluster” is a hybrid's on the slab, corrected to the named method on a cluster that is cut from it, and so isn't independent of that hybrid's."}], "members": [{"member": "(OH)", "note": "Its own record lists a doubt. ", "r²SCAN+rVV10": -0.46, "HSE06-D3(BJ)": -0.25, "rev-vdW-DF2": -0.31, "RPBE": 0.0}, {"member": "Cl", "note": "Its own record lists a doubt. It's to the lowest product found, which is at another bond or site than the path. The path's own is +0.10 eV in r²SCAN+rVV10. ", "r²SCAN+rVV10": -0.31, "HSE06-D3(BJ)": -0.06, "rev-vdW-DF2": -0.15, "RPBE": 0.07}], "agreement": {"margin": 0.03, "all methods but RPBE": {"on_each_member's_sign": {"agree": 2, "disagree": 0}, "on_each_pair's_order": {"agree": 1, "disagree": 0}}, "all methods": {"on_each_member's_sign": {"agree": 0, "disagree": 1, "too_close_to_tell": 1}, "on_each_pair's_order": {"agree": 1, "disagree": 0}}, "HSE06-D3(BJ) against r²SCAN+rVV10": {"on_each_member's_sign": {"agree": 2, "disagree": 0}, "on_each_pair's_order": {"agree": 1, "disagree": 0}, "mean_difference": 0.23, "mean_absolute_difference_as_percent_of_the_mean_size": 59.7, "mean_absolute_difference_in_changes_between_members_as_percent_of_their_mean_size": 26.7}, "rev-vdW-DF2 against r²SCAN+rVV10": {"on_each_member's_sign": {"agree": 2, "disagree": 0}, "on_each_pair's_order": {"agree": 1, "disagree": 0}, "mean_difference": 0.155, "mean_absolute_difference_as_percent_of_the_mean_size": 40.3, "mean_absolute_difference_in_changes_between_members_as_percent_of_their_mean_size": 6.7}, "RPBE against r²SCAN+rVV10": {"on_each_member's_sign": {"agree": 0, "disagree": 1, "too_close_to_tell": 1}, "on_each_pair's_order": {"agree": 1, "disagree": 0}, "mean_difference": 0.42, "mean_absolute_difference_as_percent_of_the_mean_size": 109.1, "mean_absolute_difference_in_changes_between_members_as_percent_of_their_mean_size": 53.3}}}]}